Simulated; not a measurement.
{"series": "SiOC(CH3)(CHC(CH3)(O))* → acac* + Si* (acac is acetylacetonate, C5H7O2), on the clean faces of conductors", "what_changes": "the face", "about": "These values are gathered from the members' own records, and the series may have further members that aren't given here. A pair of members is compared in the methods that have both. The methods disagree on it if two put it in opposite orders, each by more than any stated margin, and it's otherwise too close to tell if one is within that margin. Signs are counted likewise. A percentage is null where the mean size is within the margin. Agreement between methods doesn't show that they're right.", "quantities": [{"quantity": "the reaction's energy, in eV", "methods_and_checks": ["Plane-wave PAW DFT. rev-vdW-DF2 made the structures and vibrations, from starts that learned potentials proposed, and r²SCAN+rVV10, optB88-vdW and RPBE are single points on those structures. optB88-vdW is close kin to rev-vdW-DF2, so their agreement shows little, and RPBE has no dispersion, so it binds large fragments too weakly. A star marks what is adsorbed. Each fragment is alone in its cell on a clean face, where a film that grows is crowded and rough. Energies are electronic, with no zero-point energy unless they say so. Against 9 binding energies of H, O and small molecules on Ru, Rh and Ir, derived from measurements, the mean absolute error was 0.33 eV (29% of the mean size) in rev-vdW-DF2, 0.49 (43%) in r²SCAN+rVV10, 0.33 (29%) in optB88-vdW and 0.29 (25%) in RPBE. In rev-vdW-DF2, all of them were too strong. RPBE's error is mostly that of NH₃ and two alkanes, which it binds too weakly or not at all. In rev-vdW-DF2, 7 differences between them of over 0.2 eV (0.61 on average) were 25% off, and 100% had the right sign. So rev-vdW-DF2 missed our pass mark (0.2 eV and 25%, with differences under 50% off and 85% right in sign). Trends between faces are barely tested. No measured case had a halogen, a precursor or a large ligand, or was on Mo or a compound."], "members": [{"member": "Co(0001)", "rev-vdW-DF2": 0.03, "r²SCAN+rVV10": 0.04, "optB88-vdW": 0.11, "RPBE": 0.42}, {"member": "CoSi(100)", "rev-vdW-DF2": 0.11, "r²SCAN+rVV10": 0.07, "optB88-vdW": 0.11, "RPBE": 0.03}, {"member": "CoSi₂(110)", "rev-vdW-DF2": -0.24, "r²SCAN+rVV10": -0.23, "optB88-vdW": -0.38, "RPBE": -0.04}, {"member": "CoSi₂(111)", "rev-vdW-DF2": 0.23, "r²SCAN+rVV10": 0.35, "optB88-vdW": 0.18, "RPBE": 0.41}, {"member": "CsCl-type RuSi(110)", "rev-vdW-DF2": 0.42, "r²SCAN+rVV10": 0.61, "optB88-vdW": 0.43, "RPBE": 0.87}, {"member": "Cu(111)", "rev-vdW-DF2": 0.58, "r²SCAN+rVV10": 0.43, "optB88-vdW": 0.57, "RPBE": 0.92}, {"member": "Ir(100)", "rev-vdW-DF2": -0.27, "r²SCAN+rVV10": -0.32, "optB88-vdW": -0.26, "RPBE": -0.05}, {"member": "Ir(111)", "rev-vdW-DF2": 0.27, "r²SCAN+rVV10": 0.34, "optB88-vdW": 0.3, "RPBE": 0.18}, {"member": "Ir(211)", "rev-vdW-DF2": 0.21, "r²SCAN+rVV10": 0.31, "optB88-vdW": 0.21, "RPBE": -0.11}, {"member": "IrSi(011)", "rev-vdW-DF2": 0.17, "r²SCAN+rVV10": 0.13, "optB88-vdW": 0.38, "RPBE": 0.39}, {"member": "MnP-type RhSi(011)", "rev-vdW-DF2": 0.14, "r²SCAN+rVV10": 0.17, "optB88-vdW": 0.24, "RPBE": 0.29}, {"member": "Mo(110)", "rev-vdW-DF2": -1.01, "r²SCAN+rVV10": -1.09, "optB88-vdW": -1.09, "RPBE": -1.22}, {"member": "Mo(111)", "rev-vdW-DF2": -0.73, "r²SCAN+rVV10": -0.89, "optB88-vdW": -0.72, "RPBE": -0.72}, {"member": "Mo(321)", "rev-vdW-DF2": -0.7, "r²SCAN+rVV10": -0.75, "optB88-vdW": -0.65, "RPBE": -0.59}, {"member": "Ni(111)", "rev-vdW-DF2": 0.35, "r²SCAN+rVV10": 0.17, "optB88-vdW": 0.34, "RPBE": 0.4}, {"member": "NiSi(010)", "rev-vdW-DF2": -0.51, "r²SCAN+rVV10": -0.7, "optB88-vdW": -0.4, "RPBE": -0.3}, {"member": "NiSi(111)", "note": "SiOC(CH3)(CHC(CH3)(O))* moves an atom of the slab by 0.92 Å, so it doesn't simply lie on the face as that was cut.", "rev-vdW-DF2": -0.62, "r²SCAN+rVV10": -0.75, "optB88-vdW": -0.49, "RPBE": -0.32}, {"member": "NiSi₂(111)", "rev-vdW-DF2": 0.24, "r²SCAN+rVV10": 0.31, "optB88-vdW": 0.23, "RPBE": -0.09}, {"member": "Pt(111)", "rev-vdW-DF2": 0.68, "r²SCAN+rVV10": 0.77, "optB88-vdW": 0.7, "RPBE": 0.66}, {"member": "PtSi(011)", "rev-vdW-DF2": 0.41, "r²SCAN+rVV10": 0.29, "optB88-vdW": 0.42, "RPBE": 0.14}, {"member": "Rh(100)", "rev-vdW-DF2": -0.18, "r²SCAN+rVV10": -0.23, "optB88-vdW": -0.12, "RPBE": 0.03}, {"member": "Rh(111)", "rev-vdW-DF2": 0.29, "r²SCAN+rVV10": 0.29, "optB88-vdW": 0.29, "RPBE": 0.37}, {"member": "Rh(211)", "rev-vdW-DF2": 0.32, "r²SCAN+rVV10": 0.37, "optB88-vdW": 0.28, "RPBE": 0.14}, {"member": "Ru(0001)", "rev-vdW-DF2": -0.1, "r²SCAN+rVV10": -0.15, "optB88-vdW": -0.09, "RPBE": -0.04}, {"member": "Ru(10-11)", "rev-vdW-DF2": -0.49, "r²SCAN+rVV10": -0.61, "optB88-vdW": -0.39, "RPBE": -0.3}, {"member": "Ru(10-15)", "rev-vdW-DF2": -0.2, "r²SCAN+rVV10": -0.25, "optB88-vdW": -0.24, "RPBE": -0.47}, {"member": "ScSi(010)", "rev-vdW-DF2": -0.85, "r²SCAN+rVV10": -1.03, "optB88-vdW": -0.88, "RPBE": -1.12}], "agreement": {"margin": 0.05, "all methods but RPBE": {"on_each_member's_sign": {"agree": 26, "disagree": 0, "too_close_to_tell": 1}, "on_each_pair's_order": {"agree": 292, "disagree": 18, "too_close_to_tell": 41}}, "all methods": {"on_each_member's_sign": {"agree": 19, "disagree": 2, "too_close_to_tell": 6}, "on_each_pair's_order": {"agree": 260, "disagree": 51, "too_close_to_tell": 40}}, "r²SCAN+rVV10 against rev-vdW-DF2": {"on_each_member's_sign": {"agree": 26, "disagree": 0, "too_close_to_tell": 1}, "on_each_pair's_order": {"agree": 309, "disagree": 9, "too_close_to_tell": 33}, "mean_difference": -0.0333, "mean_absolute_difference_as_percent_of_the_mean_size": 23.0, "mean_absolute_difference_in_changes_between_members_as_percent_of_their_mean_size": 22.2}, "optB88-vdW against rev-vdW-DF2": {"on_each_member's_sign": {"agree": 26, "disagree": 0, "too_close_to_tell": 1}, "on_each_pair's_order": {"agree": 311, "disagree": 6, "too_close_to_tell": 34}, "mean_difference": 0.0196, "mean_absolute_difference_as_percent_of_the_mean_size": 13.0, "mean_absolute_difference_in_changes_between_members_as_percent_of_their_mean_size": 14.6}, "RPBE against rev-vdW-DF2": {"on_each_member's_sign": {"agree": 19, "disagree": 2, "too_close_to_tell": 6}, "on_each_pair's_order": {"agree": 277, "disagree": 34, "too_close_to_tell": 40}, "mean_difference": 0.0493, "mean_absolute_difference_as_percent_of_the_mean_size": 52.3, "mean_absolute_difference_in_changes_between_members_as_percent_of_their_mean_size": 50.0}}}, {"quantity": "the barrier, as the rise from the reactants to the highest of them, the top and the products, in eV", "methods_and_checks": ["Plane-wave PAW DFT. rev-vdW-DF2 made the structures and vibrations, from starts that learned potentials proposed, and r²SCAN+rVV10, optB88-vdW and RPBE are single points on those structures. optB88-vdW is close kin to rev-vdW-DF2, so their agreement shows little, and RPBE has no dispersion, so it binds large fragments too weakly. A star marks what is adsorbed. Each fragment is alone in its cell on a clean face, where a film that grows is crowded and rough. Energies are electronic, with no zero-point energy unless they say so. Against 15 barriers of small molecules on Ru, Rh, Ir and NiAl, derived from measurements (three are those of functionals that match molecular beams, one of them RPBE), the mean absolute error was 0.41 eV (46% of the mean size) in rev-vdW-DF2, 0.50 (55%) in r²SCAN+rVV10, 0.35 (39%) in optB88-vdW and 0.16 (18%) in RPBE. On average rev-vdW-DF2 put the 7 from the gas 0.56 eV (77%) too low, the 5 splittings on the surface 0.29 eV (31%) too low and the 3 recombinations 0.28 eV (22%) too high. In rev-vdW-DF2, 29 differences between them of over 0.2 eV (0.87 on average) were 58% off, and 86% had the right sign. So rev-vdW-DF2 missed our pass mark (0.2 eV and 25%, with differences under 50% off and 85% right in sign). RPBE met it. Trends between faces are barely tested. No measured case had a halogen, a precursor or a large ligand, or was on Mo or a silicide."], "members": [{"member": "Co(0001)", "rev-vdW-DF2": 0.4, "r²SCAN+rVV10": 0.42, "optB88-vdW": 0.47, "RPBE": 0.83}, {"member": "CoSi(100)", "rev-vdW-DF2": 0.84, "r²SCAN+rVV10": 0.97, "optB88-vdW": 0.81, "RPBE": 0.73}, {"member": "CoSi₂(110)", "rev-vdW-DF2": 0.35, "r²SCAN+rVV10": 0.55, "optB88-vdW": 0.22, "RPBE": 0.8}, {"member": "CoSi₂(111)", "rev-vdW-DF2": 0.84, "r²SCAN+rVV10": 1.28, "optB88-vdW": 0.74, "RPBE": 0.96}, {"member": "CsCl-type RuSi(110)", "rev-vdW-DF2": 0.77, "r²SCAN+rVV10": 1.1, "optB88-vdW": 0.76, "RPBE": 1.38}, {"member": "Cu(111)", "rev-vdW-DF2": 0.76, "r²SCAN+rVV10": 0.71, "optB88-vdW": 0.74, "RPBE": 1.03}, {"member": "Ir(100)", "rev-vdW-DF2": 0.5, "r²SCAN+rVV10": 0.57, "optB88-vdW": 0.46, "RPBE": 0.69}, {"member": "Ir(111)", "rev-vdW-DF2": 0.6, "r²SCAN+rVV10": 0.79, "optB88-vdW": 0.6, "RPBE": 0.58}, {"member": "Ir(211)", "note": "On the lowest proposed path DFT found no saddle, and its products relaxed straight back to the reactants. The path may rise further, so the barrier is a lower bound for it. ", "r²SCAN+rVV10": 1.48, "optB88-vdW": 1.32, "RPBE": 1.28}, {"member": "IrSi(011)", "rev-vdW-DF2": 1.02, "r²SCAN+rVV10": 1.25, "optB88-vdW": 1.01, "RPBE": 0.58}, {"member": "MnP-type RhSi(011)", "rev-vdW-DF2": 0.88, "r²SCAN+rVV10": 1.09, "optB88-vdW": 0.89, "RPBE": 0.54}, {"member": "Mo(110)", "note": "On a rigid slab the saddle has no imaginary mode, so its lowest one is left out of the rates.", "rev-vdW-DF2": 0.0, "r²SCAN+rVV10": 0.02, "optB88-vdW": 0.0, "RPBE": 0.0}, {"member": "Mo(111)", "rev-vdW-DF2": 0.47, "r²SCAN+rVV10": 0.53, "optB88-vdW": 0.44, "RPBE": 0.27}, {"member": "Mo(321)", "rev-vdW-DF2": 0.01, "r²SCAN+rVV10": 0.05, "optB88-vdW": 0.01, "RPBE": 0.0}, {"member": "Ni(111)", "rev-vdW-DF2": 0.7, "r²SCAN+rVV10": 0.68, "optB88-vdW": 0.65, "RPBE": 0.76}, {"member": "NiSi(010)", "rev-vdW-DF2": 0.9, "r²SCAN+rVV10": 0.99, "optB88-vdW": 0.99, "RPBE": 1.08}, {"member": "NiSi(111)", "note": "SiOC(CH3)(CHC(CH3)(O))* moves an atom of the slab by 0.92 Å, so it doesn't simply lie on the face as that was cut. The top moves an atom of the slab by 0.86 Å, so it doesn't simply lie on the face as that was cut. ", "rev-vdW-DF2": 0.45, "r²SCAN+rVV10": 0.42, "optB88-vdW": 0.59, "RPBE": 0.72}, {"member": "NiSi₂(111)", "rev-vdW-DF2": 1.02, "r²SCAN+rVV10": 1.14, "optB88-vdW": 1.03, "RPBE": 0.83}, {"member": "Pt(111)", "rev-vdW-DF2": 0.93, "r²SCAN+rVV10": 1.18, "optB88-vdW": 0.88, "RPBE": 0.67}, {"member": "PtSi(011)", "r²SCAN+rVV10": 1.44, "optB88-vdW": 1.39, "RPBE": 1.37}, {"member": "Rh(100)", "rev-vdW-DF2": 0.5, "r²SCAN+rVV10": 0.57, "optB88-vdW": 0.53, "RPBE": 0.65}, {"member": "Rh(111)", "rev-vdW-DF2": 0.75, "r²SCAN+rVV10": 0.9, "optB88-vdW": 0.71, "RPBE": 0.8}, {"member": "Rh(211)", "rev-vdW-DF2": 0.94, "r²SCAN+rVV10": 1.0, "optB88-vdW": 0.9, "RPBE": 0.93}, {"member": "Ru(0001)", "rev-vdW-DF2": 0.45, "r²SCAN+rVV10": 0.56, "optB88-vdW": 0.42, "RPBE": 0.51}, {"member": "Ru(10-11)", "rev-vdW-DF2": 1.0, "r²SCAN+rVV10": 1.06, "optB88-vdW": 0.97, "RPBE": 0.91}, {"member": "Ru(10-15)", "rev-vdW-DF2": 0.64, "r²SCAN+rVV10": 0.66, "optB88-vdW": 0.59, "RPBE": 0.5}, {"member": "ScSi(010)", "rev-vdW-DF2": 0.18, "r²SCAN+rVV10": 0.22, "optB88-vdW": 0.19, "RPBE": 0.12}]}]}